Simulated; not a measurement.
{"material": "amorphous SiO₂/largely crystalline HfO₂ with an oxide layer of 50% Gd and 50% Tm", "family": "dipole layers between amorphous silica and largely crystalline hafnia", "design": {"dopant": "Tm", "codopant": "Gd", "share": 50}, "added_cations_1e14_per_cm2": {"Gd": 3.63, "Tm": 3.63}, "method": "Learned potentials made this structure. NEP89 quenched the two films, and PET-MAD relaxed them, and then, with every mass set to 25 u, melted the middle of the stack at 5000 K, held it at 3200 K for 4.5 ps, cooled it to 1400 K in 9 ps and then to 100 K, and relaxed it. r²SCAN in VASP at 420 eV (PAW, Γ point, dipole correction) then relaxed it for up to 12 steps, towards 0.12 eV/Å. Atoms tagged 0 stayed where the potentials put them, and those tagged 2 moved as one body. A threshold shift is the vacuum step of a blank, which is the same stack with a layer of HfO₂, less this stack's. The learned potential is poor for open 4f shells, so it melted Y in place of Gd, and only the DFT relaxation tells the two apart. There Gd is trivalent, with its 4f electrons held in the core, so their levels are left out of the gap. The learned potential is poor for open 4f shells, so it melted Lu in place of Tm, and only the DFT relaxation tells the two apart. There Tm is trivalent, with its 4f electrons held in the core, so their levels are left out of the gap. Our DFT code has no PAW file of Eu, Gd or Yb with 4f in the core, so VASP calculated these cells. The undoped ones are our DFT code's.", "check_against_measurements": "This method missed its check: for six elements, differences between mean shifts were 0.32 V off, where 0.25 was allowed and predicting no change gives 0.44. That supports a large change's direction, and not its size. The other quantities are unchecked. Measured with Gd alone, in other stacks: about −0.35 V from a cap of unknown dose, though +0.11 V without the gate's silicon overlayer (Caraveo-Frescas et al., Applied Physics Letters, 2012). No measured shift was compared for Tm.", "limits": "There is no silicon channel, gate metal or fixed charge, and the layer was put at the interface by hand. The potentials have no explicit long-range electrostatics. PET-MAD's energies favour large dipoles more than r²SCAN's do, so it probably exaggerates differences between layers. The slab's free faces can set its gap. The melt's height is fixed by an assumed volume for each oxide, which the added thickness mostly repeats.", "note": "This is one small glass. Its step scatters from glass to glass by 0.6 to 1.2 V, depending on the layer, so only the mean of many is a prediction. A state's shares are of its weight inside VASP's PAW spheres, and another division would give other shares.", "caution": "Some of these results are doubtful; see the notes after them.", "zero_of_the_shifts": "The blank only adds HfO₂ to HfO₂, which should shift nothing, yet its vacuum step lies 0.26 ± 0.05 V from that of the stack with no layer, for an unknown cause. So the zero of these shifts is unsure by about that much, and those from the blank were mostly more negative than the measured ones.", "threshold_shift_of_all_cells_V": {"mean": -0.281, "standard_error": 0.082, "cells": 128, "mean_from_the_stack_with_no_layer": -0.016}, "r2SCAN": {"vacuum_step_hafnia_less_silica_eV": -2.158, "slab_gap_eV": 3.61, "highest_filled_state_shares": {"Si": 0.0, "O": 0.97, "Hf": 0.01, "Tm": 0.01, "Gd": 0.02}, "lowest_empty_state_shares": {"Si": 0.0, "O": 0.14, "Hf": 0.86, "Tm": 0.0, "Gd": 0.0}, "threshold_shift_V": 0.892, "largest_force_left_eV_per_angstrom": 0.437, "dopants": {"Gd": {"effective_coordination_number": 4.41, "oxygen_bond_angstrom": 2.252, "share_of_its_oxygens_on_Si": 0.53, "share_of_its_oxygens_on_Hf": 0.63}, "Tm": {"effective_coordination_number": 4.63, "oxygen_bond_angstrom": 2.179, "share_of_its_oxygens_on_Si": 0.61, "share_of_its_oxygens_on_Hf": 0.44}}, "Si_O_Si_bridges": 39, "oxygens_on_one_Si": 18, "O_O_bonds": 0}, "structure_from_the_learned_potentials": {"cell_angstrom": [10.5, 10.5, 29.0], "elements": "Si O Si O O O O O O Si O O Si O O O Si O O O Si O O O Si O O O O O Si O Si Si Si Si Si Si O O O O O Si Si O O O Si O O Si O Si Si O O Si O Si O O O O Si O O O O O Si O O O O Hf O O O O Hf O O Hf O Hf Hf O O O O O Hf O Hf O Hf O Hf Hf Hf O Hf O Hf O Hf O Hf O O Hf O O Hf O Hf O O O O O O Hf Hf Hf Hf O O O O Hf O O O O O O O O O Hf O O O O O O O O O Tm Gd O Tm O Gd O Tm O Tm O Gd Gd", "tags": "11010110011110111000000011111010111100011100100100101001100110111001000112222112122212121111211211121212221122211211221112111221122222221111221211111111111111111111", "positions_angstrom": [[10.472, 4.426, 11.927], [8.495, 0.643, 11.931], [9.562, 9.841, 6.339], [2.731, 8.179, 10.206], [8.583, 8.67, 5.73], [9.902, 2.92, 11.58], [0.245, 0.588, 10.551], [3.155, 3.699, 7.894], [9.185, 4.072, 5.634], [9.903, 4.892, 15.028], [5.969, 1.261, 11.042], [3.071, 7.509, 12.875], [6.53, 8.345, 9.394], [2.905, 9.26, 7.626], [7.359, 9.525, 10.242], [6.293, 3.443, 9.984], [3.385, 9.263, 9.187], [1.441, 1.63, 7.329], [7.373, 2.01, 5.813], [2.531, 6.176, 7.344], [7.741, 3.559, 6.265], [5.068, 5.57, 7.623], [2.299, 7.861, 5.403], [6.284, 1.317, 8.085], [1.911, 10.256, 16.683], [1.643, 3.052, 9.678], [2.197, 9.856, 12.125], [8.241, 4.683, 14.996], [4.005, 3.338, 11.154], [8.574, 0.166, 7.355], [6.162, 9.674, 14.215], [7.752, 3.458, 7.92], [7.024, 0.111, 11.43], [7.092, 2.45, 9.008], [5.405, 2.71, 11.716], [9.46, 1.533, 10.921], [7.122, 0.737, 6.828], [2.515, 6.272, 5.726], [0.587, 4.054, 7.349], [2.133, 1.791, 11.987], [8.82, 8.518, 13.891], [3.272, 5.321, 9.764], [2.121, 0.061, 5.425], [1.067, 1.28, 5.76], [2.143, 8.194, 11.76], [4.037, 5.784, 5.249], [10.129, 0.573, 5.426], [2.863, 0.216, 9.782], [3.575, 5.255, 8.178], [0.416, 9.106, 6.85], [6.49, 3.78, 12.368], [7.108, 8.424, 6.429], [0.598, 7.805, 11.756], [5.492, 5.781, 6.063], [1.964, 9.177, 6.3], [6.417, 9.728, 12.624], [5.012, 8.933, 9.179], [1.657, 3.068, 8.066], [7.347, 8.009, 7.989], [2.653, 4.022, 10.606], [6.782, 7.04, 10.282], [6.373, 9.893, 6.27], [1.862, 0.467, 15.25], [1.56, 4.629, 11.62], [1.827, 0.573, 11.015], [0.985, 2.749, 5.051], [1.237, 5.369, 5.178], [8.438, 1.802, 9.693], [6.233, 7.219, 5.797], [6.572, 4.59, 5.737], [0.334, 4.105, 5.748], [7.628, 6.381, 12.811], [5.802, 6.509, 18.128], [2.283, 8.128, 22.128], [0.52, 3.195, 23.943], [4.032, 7.015, 22.415], [5.777, 5.608, 21.929], [1.878, 0.951, 17.857], [6.131, 8.102, 14.584], [7.536, 0.388, 23.88], [5.5, 0.181, 19.832], [4.028, 3.199, 23.942], [0.526, 0.386, 23.886], [4.025, 1.764, 22.417], [9.236, 1.434, 18.094], [0.532, 7.012, 22.422], [9.285, 5.229, 19.768], [7.524, 3.198, 23.939], [0.607, 4.337, 19.659], [9.298, 6.672, 18.32], [7.516, 1.258, 20.192], [9.82, 6.497, 15.255], [9.274, 4.348, 23.516], [5.839, 1.21, 18.239], [5.97, 5.363, 19.865], [2.27, 0.351, 21.932], [9.426, 0.416, 19.782], [0.404, 6.798, 20.324], [7.477, 2.701, 18.356], [2.274, 4.347, 23.517], [4.056, 7.943, 18.28], [5.776, 2.879, 22.122], [4.482, 4.756, 17.0], [4.024, 5.639, 23.883], [0.522, 1.761, 22.414], [4.038, 8.447, 23.943], [7.491, 7.78, 18.339], [8.828, 9.178, 18.957], [5.777, 4.349, 23.511], [7.531, 8.448, 23.941], [5.782, 8.131, 22.12], [7.826, 6.755, 14.732], [0.557, 1.633, 20.272], [9.275, 5.608, 21.936], [2.152, 5.653, 19.75], [4.927, 2.12, 13.24], [9.285, 9.6, 23.512], [9.285, 8.129, 22.128], [2.918, 4.522, 18.28], [3.702, 6.673, 16.672], [9.004, 4.001, 18.165], [0.536, 8.444, 23.949], [7.063, 2.526, 16.377], [2.266, 0.464, 19.83], [0.221, 8.097, 18.637], [7.527, 1.764, 22.41], [5.784, 9.597, 23.512], [5.566, 5.537, 15.197], [3.989, 1.524, 20.309], [5.779, 0.355, 21.929], [7.523, 5.64, 23.888], [7.532, 7.014, 22.416], [4.028, 0.388, 23.885], [2.273, 2.876, 22.131], [9.28, 0.354, 21.925], [2.268, 5.603, 21.933], [10.388, 4.59, 13.511], [5.705, 3.969, 18.414], [4.09, 6.523, 20.155], [5.919, 9.017, 18.695], [0.526, 5.636, 23.893], [2.283, 9.597, 23.517], [3.265, 9.368, 16.961], [9.274, 2.882, 22.123], [7.938, 8.105, 16.451], [7.158, 0.056, 15.155], [4.441, 3.07, 15.918], [0.681, 9.633, 19.818], [4.668, 10.194, 14.61], [0.286, 4.0, 16.017], [7.485, 6.74, 20.22], [5.442, 1.184, 16.246], [6.345, 3.635, 14.554], [3.701, 9.527, 19.682], [7.335, 5.158, 11.004], [2.092, 7.328, 18.576], [0.466, 3.006, 17.85], [9.459, 5.432, 11.124], [9.097, 9.584, 15.593], [7.542, 4.12, 20.151], [3.123, 0.919, 13.607], [0.516, 9.327, 16.888], [9.017, 7.792, 11.849], [4.18, 7.265, 14.671]]}, "structure_after_r2SCAN": {"cell_angstrom": [10.5, 10.5, 29.0], "elements": "Si O Si O O O O O O Si O O Si O O O Si O O O Si O O O Si O O O O O Si O Si Si Si Si Si Si O O O O O Si Si O O O Si O O Si O Si Si O O Si O Si O O O O Si O O O O O Si O O O O Hf O O O O Hf O O Hf O Hf Hf O O O O O Hf O Hf O Hf O Hf Hf Hf O Hf O Hf O Hf O Hf O O Hf O O Hf O Hf O O O O O O Hf Hf Hf Hf O O O O Hf O O O O O O O O O Hf O O O O O O O O O Tm Gd O Tm O Gd O Tm O Tm O Gd Gd", "tags": "11010110011110111000000011111010111100011100100100101001100110111001000112222112122212121111211211121212221122211211221112111221122222221111221211111111111111111111", "positions_angstrom": [[10.276, 4.256, 12.038], [8.255, 0.521, 11.988], [9.562, 9.841, 6.339], [2.547, 8.041, 10.164], [8.583, 8.67, 5.73], [9.804, 2.717, 11.694], [0.045, 0.426, 10.568], [3.155, 3.699, 7.894], [9.185, 4.072, 5.634], [9.504, 4.562, 15.119], [5.676, 1.152, 11.207], [2.681, 7.184, 12.788], [6.473, 8.252, 9.394], [2.905, 9.26, 7.626], [7.152, 9.506, 10.264], [6.249, 3.47, 9.921], [3.285, 9.134, 9.202], [1.441, 1.63, 7.329], [7.373, 2.01, 5.813], [2.531, 6.176, 7.344], [7.741, 3.559, 6.265], [5.068, 5.57, 7.623], [2.299, 7.861, 5.403], [6.284, 1.317, 8.085], [1.175, 9.662, 16.683], [1.588, 3.023, 9.673], [1.91, 9.633, 12.123], [7.811, 4.499, 15.008], [3.795, 3.249, 11.29], [8.574, 0.166, 7.355], [5.614, 9.233, 14.157], [7.752, 3.458, 7.92], [6.765, -0.002, 11.512], [7.05, 2.48, 8.994], [4.999, 2.446, 12.004], [9.276, 1.388, 10.98], [7.122, 0.737, 6.828], [2.515, 6.272, 5.726], [0.587, 4.054, 7.349], [1.92, 1.577, 12.023], [8.525, 8.398, 14.177], [3.223, 5.257, 9.79], [2.121, 0.061, 5.425], [1.067, 1.28, 5.76], [1.846, 7.988, 11.674], [4.037, 5.784, 5.249], [10.129, 0.573, 5.426], [2.741, 0.064, 9.854], [3.575, 5.255, 8.178], [0.416, 9.106, 6.85], [6.15, 3.507, 12.517], [7.108, 8.424, 6.429], [0.28, 7.673, 11.578], [5.492, 5.781, 6.063], [1.964, 9.177, 6.3], [6.172, 9.488, 12.653], [4.901, 8.714, 9.201], [1.657, 3.068, 8.066], [7.347, 8.009, 7.989], [2.509, 4.007, 10.648], [6.848, 6.994, 10.331], [6.373, 9.893, 6.27], [1.139, -0.116, 15.255], [1.359, 4.537, 11.665], [1.63, 0.377, 11.02], [0.985, 2.749, 5.051], [1.237, 5.369, 5.178], [8.303, 1.749, 9.757], [6.233, 7.219, 5.797], [6.572, 4.59, 5.737], [0.334, 4.105, 5.748], [7.436, 6.265, 12.918], [4.919, 5.982, 18.139], [1.345, 7.42, 22.111], [-0.418, 2.486, 23.926], [3.094, 6.306, 22.398], [4.839, 4.899, 21.912], [1.113, 0.336, 17.876], [5.654, 7.649, 14.531], [6.598, -0.321, 23.863], [4.584, -0.415, 19.804], [3.09, 2.49, 23.925], [-0.412, -0.323, 23.869], [3.087, 1.055, 22.4], [8.329, 0.61, 17.954], [-0.406, 6.303, 22.405], [8.358, 4.587, 19.772], [6.586, 2.489, 23.922], [-0.295, 3.727, 19.727], [8.343, 5.993, 18.31], [6.62, 0.632, 20.177], [9.553, 6.152, 15.481], [8.336, 3.639, 23.5], [4.909, 0.663, 18.238], [5.02, 4.781, 19.816], [1.332, -0.358, 21.915], [8.523, -0.236, 19.748], [-0.551, 6.167, 20.304], [6.532, 2.113, 18.431], [1.336, 3.638, 23.5], [3.168, 7.321, 18.284], [4.838, 2.17, 22.105], [3.472, 4.141, 16.909], [3.086, 4.93, 23.866], [-0.416, 1.052, 22.398], [3.1, 7.738, 23.926], [6.605, 7.191, 18.35], [7.93, 8.457, 19.161], [4.839, 3.64, 23.494], [6.593, 7.739, 23.924], [4.844, 7.422, 22.103], [7.673, 6.678, 14.806], [-0.367, 0.979, 20.246], [8.337, 4.899, 21.919], [1.227, 5.052, 19.742], [4.496, 1.817, 13.45], [8.347, 8.891, 23.496], [8.347, 7.42, 22.111], [1.938, 3.925, 18.272], [2.785, 6.134, 16.702], [8.187, 3.248, 18.254], [-0.402, 7.735, 23.932], [6.256, 2.082, 16.436], [1.355, -0.212, 19.834], [-0.695, 7.446, 18.592], [6.589, 1.055, 22.394], [4.846, 8.888, 23.495], [4.519, 4.969, 15.29], [3.052, 0.879, 20.317], [4.841, -0.354, 21.912], [6.585, 4.931, 23.872], [6.594, 6.306, 22.399], [3.09, -0.321, 23.868], [1.335, 2.167, 22.114], [8.342, -0.355, 21.908], [1.33, 4.894, 21.916], [10.176, 4.349, 13.649], [4.786, 3.428, 18.323], [3.17, 5.866, 20.162], [5.053, 8.444, 18.706], [-0.412, 4.928, 23.877], [1.345, 8.888, 23.5], [2.551, 8.778, 16.898], [8.336, 2.173, 22.106], [7.345, 7.818, 16.585], [6.427, -0.331, 15.215], [3.434, 2.416, 15.898], [-0.218, 8.989, 19.766], [4.045, 9.652, 14.441], [-0.356, 3.47, 16.112], [6.554, 6.102, 20.227], [4.668, 0.712, 16.184], [5.886, 3.422, 14.707], [2.803, 8.904, 19.662], [7.077, 4.99, 11.155], [1.192, 6.741, 18.622], [-0.301, 2.376, 17.928], [9.212, 5.226, 11.284], [8.383, 9.564, 15.948], [6.578, 3.49, 20.106], [2.556, 0.678, 13.764], [-0.218, 8.776, 16.981], [8.696, 7.748, 11.899], [3.53, 6.977, 14.741]]}, "notes_on_the_results": {"known_limit": "Where our DFT code holds a lanthanide's 4f shell in the core, it uses pslibrary's PAW files with an added f projector. That projector was set by agreement with VASP, so a repeat in VASP isn't wholly independent. "}, "run_times": ["melt and quench of 2 cells with the learned potential PET-MAD, 64 runs (164 atoms): 3,252 to 5,712 s each on 4 vCPUs (AMD EPYC, Intel Xeon).", "r²SCAN relaxation in VASP, 128 runs (164 atoms): 1,380 to 11,804 s each on 16 vCPUs (AMD EPYC, Intel Xeon).", "HSE06 single point in VASP, 4 runs (164 atoms): 1,364 to 2,276 s each on 16 vCPUs (AMD EPYC)."]}